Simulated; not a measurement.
{"material": "amorphous Ge₆₂Nb₂₆Hf₁₂ oxide", "family": "optical oxide films and glasses", "design": {"base": "Ge", "second": "Nb", "second_percent": 26, "third": "Hf", "third_percent": 12, "fourth": null, "fourth_percent": 0}, "nominal_atomic_percent": {"Ge": 19.81, "Hf": 3.83, "Nb": 8.31, "O": 68.05}, "method": "One cell of this glass, which learned potentials quenched from the melt and DFT then relaxed. One cell's values scatter about the glass's. Springs kept the hot anions from pairing. So fast a quench leaves more disorder than a real glass has, and the composition may really crystallise or unmix. VASP then calculated the cells in r²SCAN+rVV10 at one k-point, without spin. A cell counts as relaxed if no force is over 0.15 eV/Å. A learned potential proposes how the ions follow a strain or a field, and directions in which it slides are pinned. That can leave one cell's modulus a fifth too high. The moduli are Voigt's averages, an upper bound. Neighbours are counted within 1.32 times the cation's usual distance to its three nearest anions, and their means are over the cations. The mean bond length averages each kind of bond's median. The formation energy is from the elements' crystals and molecules, whose runs had their own cutoff and k-meshes, with no correction. The electrons' responses are plain r²SCAN's. The spectrum is of independent electrons on a finer mesh, with the empty bands raised by HSE06's shift. Tauc's line is fitted where α is 30,000 to 200,000 per cm, and no gap is given where it ends well below the cells' lowest transitions. The index is at 633 nm, from ε∞ in a finite field, with that spectrum's dispersion.", "check_against_measurements": {"summary": "Against measurements on dense films and bulk glasses of oxides and oxynitrides, this method's mean error, and its root-mean-square error in a change, were: density 1% low and 5% (45 cases); Young's modulus 18% low and 21% (29 cases); index 1% high and 3% (34 cases); dielectric constant κ 3% low and 37% (76 cases); Tauc gap 13% low and 23% (31 cases, and 1 with no value). Over amorphous materials of all sorts, they were 1% high and 2% for 50 bond lengths, and 1% high and 13% for 53 coordination numbers. No formation energy or thermal conductivity was compared.", "properties": {"density": {"bar": "met", "least_change_taken_as_resolved": "12%"}, "Young's modulus": {"bar": "missed, with an error in a change of 21% (23% among films), against a bar of 11% and 64% for predicting no change", "least_change_taken_as_resolved": "26%"}, "refractive index": {"bar": "missed, with an error in a change of 4.1% among films, against a bar of 3.5% and 19% for predicting no change", "least_change_taken_as_resolved": "7%"}, "dielectric constant κ": {"bar": "missed, with an error in a change of 37% (45% among films), against a bar of 15% and 90% for predicting no change", "least_change_taken_as_resolved": "57%"}, "Tauc gap": {"bar": "missed, with an error in a change of 23%, against a bar of 9% and 39% for predicting no change", "least_change_taken_as_resolved": "26%"}, "mean bond length": {"bar": "missed, with an error in a change of 2.7% among films, against a bar of 2% and 22% for predicting no change", "least_change_taken_as_resolved": "4%"}, "mean coordination number": {"bar": "missed, with an error in a change of 13% (15% among films), against a bar of 10% and 69% for predicting no change", "least_change_taken_as_resolved": "17%"}}}, "atoms_in_the_cell": {"Ge": 20, "Hf": 4, "Nb": 8, "O": 68}, "density_g_per_cm3": 4.204, "youngs_modulus_gpa": 48.81, "mean_coordination": 4.688, "mean_bond_length_angstrom": 1.856, "formation_energy_ev_per_atom": -2.244, "static_dielectric_constant": 9.042, "refractive_index": 1.776, "tauc_gap_ev": 4.705, "bulk_modulus_gpa": 35.103, "shear_modulus_gpa": 19.243, "electronic_dielectric_constant": 3.058, "hse06_gap_between_levels_at_gamma_ev": 4.785, "failures": [], "structure_from_the_learned_potential": {"cubic_cell_side_angstrom": 11.797, "positions_angstrom": {"Ge": [[1.46, 8.151, 2.023], [7.929, 4.211, 2.838], [1.639, 1.938, 8.049], [7.69, 9.62, 5.097], [0.341, 4.861, 6.848], [6.356, 2.184, 1.197], [5.762, 5.694, 6.828], [6.215, 6.345, 1.216], [9.243, 2.994, 5.451], [6.625, 7.155, 4.352], [5.108, 11.239, 3.992], [0.347, 1.596, 5.388], [9.591, 0.187, 4.163], [3.951, 3.837, 1.324], [1.588, 10.163, 4.201], [1.281, 7.662, 7.809], [9.575, 9.747, 10.113], [7.76, 2.74, 10.36], [9.616, 3.821, 8.31], [4.535, 8.492, 2.454]], "Hf": [[4.009, 8.523, 6.1], [10.978, 1.164, 10.157], [7.171, 8.472, 7.791], [11.272, 5.783, 3.463]], "Nb": [[8.98, 0.066, 0.67], [9.205, 5.688, 0.44], [0.801, 3.675, 0.77], [0.115, 7.089, 10.919], [2.716, 1.778, 3.269], [5.221, 2.257, 7.866], [10.633, 8.824, 5.817], [5.626, 11.16, 7.192]], "O": [[4.645, 2.247, 0.969], [1.478, 6.175, 6.954], [11.5, 2.867, 11.397], [11.443, 8.24, 7.402], [8.519, 3.634, 6.898], [10.734, 5.109, 7.914], [2.636, 3.942, 0.228], [8.8, 10.201, 11.68], [9.993, 6.51, 1.854], [2.771, 8.916, 4.541], [10.335, 11.16, 9.478], [10.724, 7.53, 4.607], [4.573, 1.013, 3.541], [6.703, 5.686, 5.302], [1.068, 1.271, 9.513], [5.818, 8.012, 1.339], [2.171, 11.782, 3.995], [10.726, 0.396, 0.282], [4.578, 10.203, 2.681], [8.734, 8.536, 6.402], [1.601, 2.525, 4.608], [0.625, 5.509, 0.057], [1.248, 3.542, 7.502], [7.117, 0.674, 1.014], [10.876, 2.676, 5.962], [1.691, 1.969, 1.772], [1.051, 6.739, 2.925], [0.258, 9.981, 5.352], [8.824, 1.447, 10.872], [8.629, 4.147, 9.749], [3.509, 3.564, 2.995], [6.626, 2.383, 9.106], [9.22, 11.662, 2.523], [4.486, 10.666, 5.608], [4.928, 7.453, 3.835], [10.327, 2.3, 8.67], [1.323, 7.221, 9.507], [5.237, 9.333, 7.806], [6.748, 6.559, 7.988], [10.718, 8.472, 10.356], [10.217, 5.998, 10.771], [6.735, 2.973, 2.759], [7.834, 8.307, 3.805], [4.337, 6.632, 6.523], [11.689, 4.156, 2.331], [6.845, 3.31, 11.718], [11.284, 0.583, 4.251], [11.685, 4.979, 5.181], [8.917, 4.043, 1.376], [3.387, 2.129, 8.142], [0.697, 8.217, 0.464], [8.604, 1.493, 4.814], [5.236, 0.272, 8.685], [5.37, 4.052, 7.248], [9.089, 4.234, 4.15], [7.484, 6.328, 0.025], [6.282, 8.442, 5.727], [7.106, 5.838, 2.74], [0.906, 9.664, 2.669], [8.206, 9.061, 9.299], [5.67, 1.248, 6.391], [6.83, 10.954, 4.23], [1.085, 0.838, 6.767], [9.366, 10.423, 4.979], [2.508, 8.769, 7.364], [7.375, 10.574, 6.889], [4.913, 5.261, 0.99], [3.137, 8.02, 1.58]]}}, "structure_relaxed_by_dft": {"cubic_cell_side_angstrom": 11.645, "positions_angstrom": {"Ge": [[1.461, 7.858, 2.043], [7.824, 4.181, 2.698], [1.751, 1.874, 8.01], [7.649, 9.541, 5.053], [0.321, 4.681, 6.833], [6.05, 2.137, 1.274], [5.711, 5.55, 6.649], [6.202, 6.328, 1.066], [9.559, 3.284, 5.383], [6.639, 7.044, 4.195], [5.105, 11.157, 3.959], [0.537, 1.447, 5.348], [9.543, 0.343, 4.147], [3.735, 4.047, 1.332], [1.579, 10.056, 3.988], [1.279, 7.486, 7.573], [9.43, 9.6, 10.011], [7.662, 2.747, 10.374], [9.493, 3.843, 8.358], [4.526, 8.452, 2.355]], "Hf": [[4.019, 8.368, 5.859], [10.745, 1.039, 10.043], [7.094, 8.262, 7.689], [10.895, 5.691, 3.456]], "Nb": [[8.739, 11.619, 0.717], [9.306, 5.498, 0.213], [0.595, 3.513, 0.889], [11.61, 7.024, 10.585], [2.796, 1.866, 3.162], [5.26, 2.213, 7.854], [10.541, 8.786, 5.755], [5.562, 10.954, 7.226]], "O": [[4.298, 2.338, 1.1], [1.273, 6.102, 6.5], [11.223, 2.568, 11.41], [11.303, 8.208, 7.359], [8.638, 3.852, 6.798], [10.81, 5.002, 8.149], [2.293, 4.319, 0.392], [8.523, 9.963, 11.531], [9.74, 6.264, 1.86], [2.759, 8.788, 4.306], [9.95, 11.036, 9.208], [10.642, 7.424, 4.599], [4.619, 1.108, 3.492], [6.694, 5.583, 5.167], [0.978, 1.212, 9.382], [5.815, 8.006, 1.226], [2.223, 0.012, 3.775], [10.5, 0.101, 0.24], [4.595, 10.166, 2.594], [8.671, 8.431, 6.322], [1.689, 2.513, 4.55], [11.322, 5.195, 11.539], [1.455, 3.508, 7.415], [6.855, 0.632, 1.126], [10.889, 2.324, 6.153], [1.642, 2.011, 1.705], [0.97, 6.471, 2.948], [0.346, 9.89, 5.246], [8.644, 1.4, 10.888], [8.699, 4.173, 9.968], [3.362, 3.746, 3.024], [6.859, 2.522, 8.845], [9.086, 11.516, 2.555], [4.474, 10.49, 5.523], [4.923, 7.446, 3.769], [10.002, 2.245, 8.678], [1.263, 6.879, 9.22], [5.149, 9.134, 7.735], [6.681, 6.353, 7.866], [10.959, 8.772, 10.275], [9.708, 6.66, 10.425], [6.516, 3.047, 2.742], [7.829, 8.265, 3.727], [4.278, 6.48, 6.358], [11.398, 3.985, 2.463], [6.425, 3.16, 11.507], [11.287, 0.561, 4.12], [10.998, 4.63, 5.311], [8.688, 3.869, 1.194], [3.465, 2.087, 8.368], [0.805, 7.599, 0.444], [8.757, 1.844, 4.61], [5.443, 0.285, 8.744], [5.285, 3.916, 7.053], [9.006, 4.414, 3.979], [7.472, 6.102, 11.593], [6.26, 8.311, 5.645], [6.972, 5.83, 2.653], [0.832, 9.424, 2.52], [8.193, 8.719, 9.189], [5.469, 1.151, 6.363], [6.825, 10.904, 4.211], [1.467, 0.744, 6.662], [9.304, 10.426, 5.019], [2.508, 8.585, 7.147], [7.292, 10.43, 6.862], [4.8, 5.331, 0.869], [3.13, 7.856, 1.551]]}}, "run_times": ["melt and quench on the learned potential PET-MAD-S 1.6 (with VASP's single points, to correct its pressure), 6 runs (97 to 100 atoms): 9,484 to 16,472 s each on 4 vCPUs (AMD EPYC).", "r²SCAN+rVV10 relaxation in VASP, 6 runs (97 to 100 atoms): 429 to 3,405 s each on 16 vCPUs (AMD EPYC, Intel Xeon).", "r²SCAN response to a field in VASP, 4 runs (97 to 100 atoms): 1,697 to 5,860 s each on 16 vCPUs (AMD EPYC, Intel Xeon).", "r²SCAN response to a field in VASP (again, by damped steps, as the Born charges had missed their sum rule), 2 runs (97 to 100 atoms): 2,999 to 5,361 s each on 16 vCPUs (AMD EPYC, Intel Xeon).", "r²SCAN+rVV10 force constants in VASP, 4 runs (97 to 100 atoms): 1,325 to 2,080 s each on 16 vCPUs (AMD EPYC, Intel Xeon).", "r²SCAN+rVV10 elastic constants in VASP, 5 runs (97 to 100 atoms): 2,374 to 3,619 s each on 16 vCPUs (AMD EPYC, Intel Xeon).", "HSE06 levels in VASP, 4 runs (97 to 100 atoms): 285 to 504 s each on 16 vCPUs (AMD EPYC, Intel Xeon).", "r²SCAN optical spectrum in VASP, 4 runs (97 to 100 atoms): 633 to 1,777 s each on 16 vCPUs (AMD EPYC).", "r²SCAN+rVV10 elastic constants in VASP, with no result: 2,130 s on 16 vCPUs (AMD EPYC)."]}